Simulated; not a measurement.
{"formula": "Mg4BiSbN", "space_group": "Cmcm", "property": "electric field gradients and quadrupole couplings", "method": {"name": "r²SCAN", "program": "dft", "known_error": "In our tests on 74 crystals, 83 quadrupole couplings of various elements lay typically 10% from the measured ones, and within 25% four times in five, though small ones can be far off."}, "notes": ["The gradients are for atoms at rest. Vzz is the tensor's principal value of largest size. A coupling is the size of eQVzz/h, for the isotope's tabulated quadrupole moment Q (Stone, IAEA, INDC(NDS)-0833, 2021, and for Bi arXiv:2503.19488). A site's number counts its element's sites in the structure's order. The gradients are calculated with harder PAW data than usual, which can change the gradients at elements other than Bi by about a tenth.", "Spin–orbit coupling is left out, which can move the gradients at and beside Bi and Sb. In our tests it moved some heavy elements' by next to nothing, and Bi's in Bi₂Se₃ by over half."], "caution": "Some of these results are doubtful; see the notes after them.", "structure": {"cell": {"a": 6.132, "b": 14.767, "c": 6.131}, "sites": [["Mg", "4c", 0, 0.1028, 0.25], ["Mg", "4c", 0, 0.3931, 0.25], ["Mg", "8d", 0.25, 0.25, 0], ["Bi", "4c", 0, 0.5935, 0.25], ["Sb", "4c", 0, 0.9012, 0.25], ["N", "4c", 0, 0.2489, 0.25]], "relaxed_in": "r²SCAN", "starting_structure": "a calculated one from the Alexandria database"}, "values": {"sites": {"Mg1": {"Vzz_1e21_V_per_m2": -2.14, "asymmetry": 0.03, "isotope": "25Mg", "quadrupole_coupling_size_MHz": 10.3, "highest_NQR_line_MHz": 3.1}, "Mg2": {"Vzz_1e21_V_per_m2": -2.33, "asymmetry": 0.03, "isotope": "25Mg", "quadrupole_coupling_size_MHz": 11.2, "highest_NQR_line_MHz": 3.37}, "Mg3": {"Vzz_1e21_V_per_m2": -3.84, "asymmetry": 0.06, "isotope": "25Mg", "quadrupole_coupling_size_MHz": 18.5, "highest_NQR_line_MHz": 5.54}, "Bi": {"Vzz_1e21_V_per_m2": -8.13, "asymmetry": 0.78, "Vzz_axis": "along b (towards a neighbouring Mg)", "isotope": "209Bi", "quadrupole_coupling_size_MHz": 83.0, "highest_NQR_line_MHz": 13.1}, "Sb": {"Vzz_1e21_V_per_m2": -3.52, "asymmetry": 0.63, "isotope": "121Sb", "quadrupole_coupling_size_MHz": 46.3, "highest_NQR_line_MHz": 13.0}, "N": {"Vzz_1e21_V_per_m2": -0.18, "asymmetry": 0.16, "isotope": "14N", "quadrupole_coupling_size_MHz": 0.09, "highest_NQR_line_MHz": 0.071}}}, "ground_state": {"method": "r²SCAN", "program": "dft", "energy_above_hull_meV_per_atom": 90, "magnetic_order": "none"}, "notes_on_the_results": {"notes": ["At Bi, a coarser mesh of k-points changes the gradient by 15%.", "By Löwdin's projections, Bi's p orbital along the axis of Vzz holds 1.56 electrons, and the two across it 1.52 each on average. These counts move charge from anions to cations, so they compare only between sites with like neighbours, and to about 0.03 electron. In our tests an imbalance of under 0.2 electron followed the gradient poorly.", "At Mg1, Mg2, Mg3, Sb and N, a coarser mesh of k-points may change the gradient by up to a quarter, or by 0.04 × 10²¹ V/m² where it is small.", "The remaining notes are on the crystal's structure and ground state.", "Spin–orbit coupling takes the ground state's density of states at the Fermi level from 0.39 to 0.23 per eV per atom."]}, "run_times": {"this_property": ["r²SCAN single point with electric field gradients, 2 runs (14 atoms, 800 eV cutoff): 27 s (320 k-points) and 46 s (864 k-points) on 16 vCPUs (AMD EPYC).", "r²SCAN single point (14 atoms, 320 k-points): 15 s on 16 vCPUs (AMD EPYC).", "Together these used 23 vCPU-minutes."]}}